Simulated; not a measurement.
{"formula": "VNiZn", "space_group": "Pmmn", "property": "magnetic ordering temperature, exchange couplings and magnons", "method": {"name": "r²SCAN linear response, with a classical Monte Carlo", "program": "The DFT code and UppASD 6.0.2"}, "notes": ["The spins are turned slightly, with all the electrons free to relax, and the energy is mapped on E = −Σ J e·e over pairs of unit vectors, so a positive J favours parallel spins.", "The model leaves out anisotropy, which can hold a collinear order against a small gain.", "The Curie–Weiss temperature is much rougher than an ordering temperature, and can have the wrong sign where couplings compete.", "A coupling's neighbours are the number of such pairs that an atom of its first site has, on average."], "caution": "Some of these results are doubtful; see the notes after them.", "values": {"neel_temperature_K": null, "mean_field_temperature_K": null, "curie_weiss_temperature_K": -56, "model_keeps_the_order": false, "magnon_bandwidth_meV": null, "mean_spins_with_what_they_induce_μB": {"V": 0.66}, "chief_couplings": [{"pair": "V–V", "distance_Å": 2.58, "neighbours": 4, "spins": "opposed", "J_meV": -5.4}, {"pair": "V–V", "distance_Å": 2.82, "neighbours": 2, "spins": "parallel", "J_meV": -8.2}, {"pair": "V–V", "distance_Å": 3.09, "neighbours": 2, "spins": "parallel", "J_meV": 7.6}, {"pair": "V–V", "distance_Å": 4.18, "neighbours": 4, "spins": "parallel", "J_meV": 1.1}, {"pair": "V–V", "distance_Å": 4.75, "neighbours": 4, "spins": "opposed", "J_meV": -0.41}, {"pair": "V–V", "distance_Å": 6.45, "neighbours": 4, "spins": "opposed", "J_meV": 0.42}, {"pair": "V–V", "distance_Å": 8.52, "neighbours": 2, "spins": "parallel", "J_meV": -0.2}, {"pair": "V–V", "distance_Å": 8.52, "neighbours": 4, "spins": "opposed", "J_meV": -0.08}, {"pair": "V–V", "distance_Å": 9.69, "neighbours": 4, "spins": "parallel", "J_meV": 0.4}]}, "structure": {"origin_choice": 2, "cell": {"a": 2.817, "b": 3.09, "c": 8.523}, "sites": [["V", "2a", 0.25, 0.25, 0.0887], ["Ni", "2a", 0.25, 0.25, 0.7537], ["Zn", "2a", 0.25, 0.25, 0.4096]], "relaxed_in": "r²SCAN", "starting_structure": "a calculated one from the Alexandria database"}, "ground_state": {"method": "r²SCAN", "program": "dft", "energy_above_hull_meV_per_atom": 55, "magnetic_order": "antiferromagnetic", "kind_of_order_is_decided_in_this_method": false}, "notes_on_the_results": {"notes": ["The state that began with all its spins parallel has moments of quite other sizes, and lies 2.3 meV per spin above this order in r²SCAN, which is far less than in the model. So its spins don't follow the model, and none of these values can be relied on.", "In this calculation it is a metal.", "All of one atom's couplings add up to: V +25.8 meV. In such a sum each counts as positive where it favours this order. The model fades them out between 12 and 24 Å, and each sum is of the faded ones, though the chief couplings are given whole. In the model, parallel spins lie 20 meV per spin above this order, with the structure held.", "Cooled in UppASD, the model ends in a spiral or canted state, 2.7 meV per spin below this order. That gain is 17.2% of the cooled state's energy. In that state the V–V pairs at 2.58 Å that are opposed in this order have a mean cosine of −0.65, and the V–V pairs at 2.82 Å that are parallel in this order have a mean cosine of −0.14.", "In a classical Monte Carlo (UppASD) the cooled state orders at 52 K, against 120 K in mean field. Since that state isn't the collinear order that was calculated, neither of its temperatures is given as a value. Couplings from small turns may not hold so far from the calculated order, so they suggest only that turning some spins would lower it. In one direction its order has next to no stiffness, since its layers or chains are hardly coupled or since couplings cancel, and a lone layer or chain of such spins never quite orders. So the Monte Carlo's figure is only an estimate: the temperature at which the order spreads across the finite sample that was simulated, or across one of its layers. Whether and where the real crystal orders would depend on its anisotropy and on quantum fluctuations, which are left out.", "The response is on a k-mesh of 576 points, with a smearing of 0.1 eV.", "A metal's distant couplings converge slowly. In our test on 142 metals of up to 16 atoms, by the force theorem, a k-mesh 1.5 times as fine, with the couplings faded out by 36 Å, changed the mean-field temperature by a median 1%. It changed those stiffnesses and magnon speeds that we would give as values by a median 3%, and one in ten by over 14%, and it reversed the order's stability against small turns in 9 of the metals.", "The remaining notes are on the crystal's structure and ground state.", "The crystal's relaxation began in space group P4/nmm with 6 atoms in the primitive cell, and didn't keep that symmetry.", "The magnetic order is undecided, since the lowest states are too close to rank with confidence. DFT often gives a metal weak moments that the real one lacks, so this one's may not be real.", "The pattern of the opposed spins is in doubt, since the order that was lowest in rougher runs seems to lack a change of structure by which the ground state gained.", "Against the structure on which the magnetic orders were first compared, the lowest one's relaxation strains the crystal by up to 4.8%."]}, "run_times": {"this_property": ["r²SCAN single point (12 atoms, 120 k-points, spin-polarised, light settings): 24 s on 4 vCPUs (Intel Xeon).", "r²SCAN single point with exchange couplings (12 atoms, 576 k-points, spin-polarised): 28 min on 16 vCPUs (Intel Xeon).", "UppASD, classical Heisenberg Monte Carlo temperature scan with the model's ground state (4 spins and 3,092 couplings per cell, supercells of some thousands of spins): 14 min on 4 vCPUs (AMD EPYC).", "Together these used 8.4 vCPU-hours."]}}